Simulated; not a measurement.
{"formula": "MgFeSn2O6", "space_group": "P1", "property": "effective masses", "method": {"name": "r²SCAN+U without spin–orbit coupling or phonons, as the bare bands' conductivity masses, averaged over each edge's carriers at 300 K", "program": "The DFT code and BoltzTraP2 26.3.1"}, "notes": ["A carrier's mass is the harmonic mean over directions.", "The distance to the next band is the least at one k-point, among the states within 0.1 eV of the edge.", "The moments are held in their order, which a real crystal may have lost at 300 K. Another order, even of nearly the same energy, can halve or double a heavy mass.", "Values are capped at 50 mₑ. A heavier mass is only rough, and the interpolation's noise can make it far too light.", "These masses can depend strongly on the U, and with the same U two codes differed by a quarter in one of our tests. Real carriers in such a crystal may hop as small polarons, which are left out.", "The remaining notes are on the crystal's structure and ground state.", "In our tests on oxides, the gap in r²SCAN with a U missed measured ones by 0.5 eV on average, and was about as often too wide as too narrow.", "r²SCAN+U can choose the wrong magnetic order, or give one to a crystal that really has none.", "With a U, an order of the d orbitals can distort a crystal far more than it really does."], "caution": "Some of these results are doubtful; see the notes after them.", "structure": {"cell": {"a": 5.282, "b": 5.307, "c": 5.604, "alpha": 91.1, "beta": 117.22, "gamma": 119.67}, "sites": [["Mg", "1a", 0, 0, 0], ["Fe", "1a", 0.4304, 0.7117, 0.1499], ["Sn", "1a", 0.0122, 0.502, 0.5197], ["Sn", "1a", 0.4173, 0.2048, 0.6265], ["O", "1a", 0.203, 0.794, 0.3222], ["O", "1a", 0.2095, 0.9077, 0.8096], ["O", "1a", 0.509, 0.5988, 0.818], ["O", "1a", 0.5222, 0.3908, 0.3256], ["O", "1a", 0.8978, 0.294, 0.8095], ["O", "1a", 0.9319, 0.1187, 0.3252]], "relaxed_in": "r²SCAN+U (U = 2.5 eV on Fe)", "starting_structure": "a calculated one, made by putting other elements into a structure from the Materials Project or the Crystallography Open Database and relaxing it with the learned potential PET-OMat"}, "values": {"electron_mass_mₑ": 0.31, "electron_masses_by_direction_mₑ": {"at 20° from b": 0.3, "at 17° from the normal to the bc plane": 0.31, "at 23° from the normal to the ab plane": 0.32}, "electron_density_of_states_mass_mₑ": 0.3, "effective_density_of_conduction_states_at_300_K_per_cm3": 4.2e+18, "distance_to_the_next_conduction_band_of_its_spin_eV": 1.81, "hole_mass_mₑ": "over 50", "hole_masses_by_direction_mₑ": {"at 21° from b": 29, "at 10° from a": "over 50", "at 4° from the normal to the ab plane": "over 50"}, "hole_density_of_states_mass_mₑ": 29, "effective_density_of_valence_states_at_300_K_per_cm3": 4e+21, "distance_to_the_next_valence_band_of_its_spin_eV": 1.22}, "ground_state": {"method": "r²SCAN+U", "program": "dft", "energy_above_hull_meV_per_atom": 19, "magnetic_order": "antiferromagnetic"}, "notes_on_the_results": {"notes": ["Holes: 29.0 mₑ at 21° from b, 130 at 10° from a and 440 at 4° from the normal to the ab plane, with a harmonic mean of 68. Their density-of-states mass, with all bands and valleys, is 29.4 mₑ. At the edge's own wavevector, the next band of its spin lies 1.24 eV lower. Among the states within 0.1 eV of the edge, that vertical distance falls to about 1.22 eV.", "The magnetic cell is twice as large as the crystal's primitive cell. That folds the bands, so the next band can be the same one, brought from another wavevector.", "The remaining notes are on the crystal's structure and ground state.", "The crystal's relaxation began in space group R3 with 10 atoms in the primitive cell, and didn't keep that symmetry.", "The lowest calculated mixture of competing phases rests on the fitted energy of Fe, with which that metal's compounds are usually off by 0.1 eV for each of its atoms, and seldom by over 0.3. Alloys and other metal-rich compounds of Fe are left out in r²SCAN+U, and one of them might lower the mixture."], "on_the_method": {"known_error": "We have no test on magnets or on bands as narrow as its holes', whose masses depend strongly on the functional and the U, and whose real carriers often hop as small polarons."}}, "run_times": {"this_property": ["r²SCAN+U single point with band energies, 6 runs (20 atoms, 196 k-points, spin-polarised): from 51 s (bands at 1 k-point) to 1.9 min (bands at 320 k-points) on 16 vCPUs (AMD EPYC), summing to 7.5 min.", "BoltzTraP2, band interpolation and Boltzmann transport (20 atoms, 4 bands, 395 irreducible k-points): 6 s on 4 vCPUs (Intel Xeon).", "Together these used 2.0 vCPU-hours."]}}